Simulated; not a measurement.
{"formula": "BaPdZn2", "space_group": "R-3m", "property": "relaxed structure and formation energy", "method": {"name": "r²SCAN", "program": "dft", "known_error": "On alloys and other crystals with few anions or none in our tests, it missed measured formation enthalpies by 0.05 eV per atom and volumes by 1.5% on average. Its competing phases and elements may have used any of our builds. Put on one zero, their energies agreed within 0.13 meV per atom in nine of ten, but about one magnetic run in fifty ended in another state."}, "notes": ["A learned potential took the relaxation's first steps, and DFT finished it. No distortion of lower symmetry was looked for, except any that an order of spins or orbitals brings, so the crystal may be unstable against one.", "The hull is built from a list of measured and predicted phases of these elements, in the same method. Most of those were relaxed by a learned potential and then loosely by DFT, which in a few left the potential's cell as it was.", "In our tests the cohesive energies of 22 transition metals missed by 0.4 eV per atom on average, and a compound carries its elements' errors in proportion.", "The states at the Fermi level are averaged over about 0.1 eV.", "The formation energy is relative to bcc Ba, fcc Pd (ferromagnetic in r²SCAN, unlike the real metal; the moments lower that metal by about 10 meV per Pd atom) and hcp Zn."], "values": {"formation_energy_eV_per_atom": -0.461, "energy_above_hull_meV_per_atom": 10, "cohesive_energy_eV_per_atom": 2.73, "band_gap_eV": 0.0, "states_at_fermi_level_per_eV_per_atom": 0.53, "unenhanced_sommerfeld_coefficient_mJ_per_K2_per_mol_of_atoms": 1.26, "density_g_per_cm3": 6.44, "volume_Å3_per_atom": 24.13, "magnetic_order": "none", "dimensions_of_bonding": 3, "is_polar": false, "nearest_neighbours_Å": {"Pd–Zn": 2.59, "Ba–Zn": 3.31}, "neighbours": {"Ba": "8 Zn (2 at 3.31 and 6 at 3.51 Å) and 6 Pd at 3.83 Å", "Pd": "6 Zn at 2.59 Å and 6 Ba at 3.83 Å [icosahedron]", "Zn": "3 Pd at 2.59 Å, 3 Zn at 2.70 Å and 4 Ba (1 at 3.31 and 3 at 3.51 Å)"}, "lowest_mixture_of_other_formulas": [{"formula": "BaPdZn", "space_group": "P6_3/mmc", "share_of_atoms": 0.5, "formation_energy_eV_per_atom": -0.546, "structure_is_from": "OQMD"}, {"formula": "BaZn5", "space_group": "Cmcm", "share_of_atoms": 0.25, "formation_energy_eV_per_atom": -0.26, "structure_is_from": "the Materials Project"}, {"formula": "BaPd2Zn3", "space_group": "Cmcm", "share_of_atoms": 0.25, "formation_energy_eV_per_atom": -0.529, "structure_is_from": "OQMD"}], "energy_above_that_mixture_meV_per_atom": 9}, "structure": {"cell": {"a": 4.415, "c": 17.154}, "sites": [["Ba", "3a", 0, 0, 0], ["Pd", "3b", 0, 0, 0.5], ["Zn", "6c", 0, 0, 0.1929]], "relaxed_in": "r²SCAN", "before_relaxation": {"source": "a calculated one from the Alexandria database", "space_group": "R-3m", "cell": {"a": 4.477, "c": 17.09}, "sites": [["Ba", "3a", 0, 0, 0], ["Pd", "3b", 0, 0, 0.5], ["Zn", "6c", 0, 0, 0.1947]]}}, "notes_on_the_results": {"notes": ["The crystal lies 10 meV per atom above another structure of this formula, one from OQMD in space group Cmcm. That structure has a formation energy of −0.471 eV per atom and 23.5 Å³ per atom, and is listed with 8 atoms in its primitive cell. On its own mesh of k-points, that structure's gap is zero in r²SCAN.", "No lower state came from starting with parallel spins."]}, "run_times": {"relaxation_and_ground_state": ["The learned potential PET-MAD, first guess at the structure, which DFT may not use (4 atoms): 14 s on 4 vCPUs (Intel Xeon).", "r²SCAN single point, 4 runs (4 atoms): from 6 s (320 k-points, light settings) to 15 s (320 k-points, spin-polarised, light settings) on 4 vCPUs (Intel Xeon), summing to 42 s.", "r²SCAN relaxation (4 atoms, 500 k-points, 4 steps): 17 s on 4 vCPUs (Intel Xeon).", "r²SCAN relaxation (4 atoms, 2,560 k-points, 5 steps): 11 s on 16 vCPUs (Intel Xeon).", "r²SCAN single point with band energies (4 atoms, 500 k-points, bands at 264 k-points): 22 s on 4 vCPUs (Intel Xeon).", "Together these used 9.3 vCPU-minutes."]}}